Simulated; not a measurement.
{"formula": "VP4", "space_group": "C2/c", "property": "a calculation that gave no result", "of": {"calculation": "spin-polarised G₀W₀", "settings": {"start": "HSE06"}}, "method": {"name": "spin-polarised G₀W₀, for the crystal as relaxed in r²SCAN", "program": "VASP 6.6.1"}, "notes": ["The remaining notes are on the crystal's structure and ground state.", "r²SCAN can choose the wrong magnetic order, or give one to a crystal that really has none."], "caution": "The crystal's structure or ground state is in some doubt; see the notes after the results.", "structure": {"cell": {"a": 5.308, "b": 11.088, "c": 6.072, "beta": 112.01}, "sites": [["V", "4e", 0, 0.0678, 0.25], ["P", "8f", 0.2227, 0.4112, 0.3228], ["P", "8f", 0.223, 0.2705, 0.8135]], "relaxed_in": "r²SCAN", "starting_structure": "a measured one from the Crystallography Open Database"}, "ground_state": {"method": "r²SCAN", "program": "our DFT code", "energy_above_hull_meV_per_atom": 0, "magnetic_order": "antiferromagnetic"}, "notes_on_the_results": {"notes": ["In so large a cell the basis's effect is found with parallel spins, and with those r²SCAN+U left no gap.", "The remaining notes are on the crystal's structure and ground state.", "Calculated moments can open a gap as narrow as this crystal's in one that is really a metal, as r²SCAN's do in TaSe₂, though a real gap may also be wider."]}, "run_times": {"this_calculation": ["VASP, ground state for G₀W₀, unfinished (10 atoms, 3 k-points): 1.9 min on 16 vCPUs (AMD EPYC)."]}}